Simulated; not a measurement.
{"formula": "Co2WGa", "space_group": "P4/mmm", "property": "magnetic ordering temperature, exchange couplings and magnons", "method": {"name": "r²SCAN linear response, with a classical Monte Carlo", "program": "The DFT code and UppASD 6.0.2"}, "notes": ["The spins are turned slightly, with all the electrons free to relax, and the energy is mapped on E = −Σ J e·e over pairs of unit vectors, so a positive J favours parallel spins.", "The Curie–Weiss temperature is much rougher than an ordering temperature, and can have the wrong sign where couplings compete.", "A coupling's neighbours are the number of such pairs that an atom of its first site has, on average.", "The values leave out spin–orbit coupling.", "The remaining notes are on the crystal's structure and ground state.", "r²SCAN puts the magnetic metals Cr, Fe and Co too low in energy beside many of their compounds, so one that has been made can seem unstable, most of all where that element is among its competing phases.", "r²SCAN can give a metal moments that are too large, or that the real one lacks, and can choose the wrong order."], "caution": "Some of these results are doubtful; see the notes after them.", "structure": {"cell": {"a": 2.757, "c": 6.59}, "sites": [["Co", "2g", 0, 0, 0.2646], ["W", "1c", 0.5, 0.5, 0], ["Ga", "1d", 0.5, 0.5, 0.5]], "relaxed_in": "r²SCAN", "starting_structure": "a calculated one from the Alexandria database"}, "values": {"neel_temperature_K": 411, "mean_field_temperature_K": 633, "curie_weiss_temperature_K": -885, "model_keeps_the_order": true, "magnon_bandwidth_meV": 360, "fastest_magnon_speed_km_per_s": 110, "mean_spins_with_what_they_induce_μB": {"Co": 1.14}, "chief_couplings": [{"pair": "Co–Co", "distance_Å": 2.76, "neighbours": 4, "spins": "opposed", "J_meV": -34.6}, {"pair": "Co–Co", "distance_Å": 3.1, "neighbours": 1, "spins": "parallel", "J_meV": 8.8}, {"pair": "Co–Co", "distance_Å": 3.49, "neighbours": 1, "spins": "opposed", "J_meV": -37.2}, {"pair": "Co–Co", "distance_Å": 3.9, "neighbours": 4, "spins": "parallel", "J_meV": -7.4}, {"pair": "Co–Co", "distance_Å": 4.15, "neighbours": 4, "spins": "opposed", "J_meV": -7.6}, {"pair": "Co–Co", "distance_Å": 5.23, "neighbours": 4, "spins": "opposed", "J_meV": 4.9}, {"pair": "Co–Co", "distance_Å": 5.51, "neighbours": 4, "spins": "parallel", "J_meV": -4.5}]}, "ground_state": {"method": "r²SCAN", "program": "dft", "energy_above_hull_meV_per_atom": 47, "magnetic_order": "antiferromagnetic"}, "notes_on_the_results": {"notes": ["The state that began with all its spins parallel has lost its moments, and lies 71 meV per spin above this order in r²SCAN, which is far less than parallel spins do in the model. So its spins don't follow the model, and none of these values can be relied on.", "In this calculation it is a metal.", "All of one atom's couplings add up to: Co +164 meV. In such a sum each counts as positive where it favours this order. The model fades them out between 12 and 24 Å, and each sum is of the faded ones, though the chief couplings are given whole. In the model, parallel spins lie 196 meV per spin above this order, with the structure held.", "In the model this order is stable against every small turn, so no spiral, canting or other order lies lower.", "Moments this small change their size as they turn, which the model leaves out, so the temperatures may be wrong by a factor of two or more. Couplings that oppose this order cancel 39% of those that favour it. The Monte Carlo's figure is sensitive to errors in that share.", "The magnons are from linear spin-wave theory without anisotropy. The long waves' speed in the slowest direction couldn't be settled. The higher magnons would be broadened by the electrons' spin flips. The model holds these small moments at a fixed size, so its magnons may be far off.", "The response is on a k-mesh of 1,125 points, with a smearing of 0.1 eV.", "A metal's distant couplings converge slowly. In our test on 142 metals of up to 16 atoms, by the force theorem, a k-mesh 1.5 times as fine, with the couplings faded out by 36 Å, changed the mean-field temperature by a median 1%. It changed those stiffnesses and magnon speeds that we would give as values by a median 3%, and one in ten by over 14%, and it reversed the order's stability against small turns in 9 of the metals."]}, "run_times": {"this_property": ["r²SCAN single point (8 atoms, 147 k-points, spin-polarised, light settings): 8 s on 4 vCPUs (AMD EPYC).", "r²SCAN single point with exchange couplings (8 atoms, 1,125 k-points, spin-polarised): 12 min on 8 vCPUs (Intel Xeon).", "UppASD, classical Heisenberg Monte Carlo temperature scan with the model's ground state and spin waves (4 spins and 4,620 couplings per cell, supercells of some thousands of spins): 8.2 min on 4 vCPUs (AMD EPYC).", "Together these used 2.2 vCPU-hours."]}}